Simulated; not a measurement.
{"formula": "Tl3NpSe4", "space_group": "C2/c", "property": "relaxed structure and formation energy", "method": {"name": "r²SCAN+rVV10", "program": "dft", "known_error": "On compounds of Pa to Cm in our tests, with or without rVV10, it missed over 50 measured formation enthalpies by 0.07 to 0.08 eV per atom and 147 volumes by 2.2% on average. Its competing phases and elements may have used any of our builds. Put on one zero, their energies agreed within 0.13 meV per atom in nine of ten, but about one magnetic run in fifty ended in another state."}, "notes": ["A learned potential took the relaxation's first steps, and DFT finished it. No distortion of lower symmetry was looked for, except any that an order of spins or orbitals brings, so the crystal may be unstable against one.", "The values with spin–orbit coupling rest on a further run, with no atom moved and the spins started along c. All the others leave it out. With Pa to Cm we haven't tested the coupling's effect on the formation energy against measurement, and it can differ much between functionals and between programs.", "The hull is built from a list of measured and predicted phases of these elements, in the same method. Most of those were relaxed by a learned potential and then loosely by DFT, which in a few left the potential's cell as it was.", "In our tests the cohesive energies of Th to Cm missed by up to 1 eV per atom.", "Without spin–orbit coupling, which lowers free atoms of Tl, Pb, Bi and Po, the cohesive energy is too high.", "A label such as Tl1 counts that element's sites, in the structure's order.", "The formation energy is relative to hcp Tl, α-Np and trigonal Se.", "A partly filled 5f shell has several states in r²SCAN, and a calculation can end in one that is up to 0.1 eV per atom above the lowest, with another gap and another ranking of the magnetic orders. An order of the 5f electrons can distort a crystal far more here than it really does: in our tests it strained a cubic one by 3.5%.", "The moments on neptunium are the spins alone, without the orbital moment, which opposes the spin and is usually as large or larger. The real moments on neptunium, and their order, may be quite different, or they may vanish.", "Neptunium has no stable isotope, so this crystal is radioactive.", "r²SCAN+rVV10 can choose the wrong magnetic order, or give one to a crystal that really has none."], "caution": "Some of these results are doubtful; see the notes after them.", "structure": {"cell": {"a": 15.732, "b": 17.553, "c": 7.211, "beta": 107.38}, "sites": [["Tl", "4e", 0, 0.1861, 0.25], ["Tl", "4e", 0, 0.7048, 0.25], ["Tl", "8f", 0.2486, 0.1869, 0.7262], ["Tl", "8f", 0.2496, 0.4341, 0.7507], ["Np", "4e", 0, 0.4408, 0.25], ["Np", "4e", 0, 0.9363, 0.25], ["Se", "8f", 0.0977, 0.3247, 0.506], ["Se", "8f", 0.1056, 0.0487, 0.4972], ["Se", "8f", 0.1088, 0.448, 0.0023], ["Se", "8f", 0.1175, 0.1814, 0.9589]], "relaxed_in": "r²SCAN+rVV10", "before_relaxation": {"source": "a calculated one from the Alexandria database", "space_group": "P2/c", "cell": {"a": 7.985, "b": 9.017, "c": 7.468, "beta": 109.27}, "sites": [["Tl", "2e", 0, 0.1222, 0.25], ["Tl", "2e", 0, 0.6238, 0.25], ["Tl", "2f", 0.5, 0.3891, 0.25], ["Np", "2f", 0.5, 0.8881, 0.25], ["Se", "4g", 0.2841, 0.3255, 0.5436], ["Se", "4g", 0.2987, 0.1052, 0]]}}, "values": {"formation_energy_eV_per_atom": -0.858, "energy_above_hull_meV_per_atom": 42, "cohesive_energy_eV_per_atom": 3.71, "band_gap_eV": 0.21, "gap_is_direct": false, "least_direct_gap_eV": 0.35, "density_g_per_cm3": 8.15, "volume_Å3_per_atom": 29.69, "magnetic_order": "ferromagnetic", "kind_of_order_is_decided_in_this_method": false, "net_moment_μB_per_formula_unit": 3.0, "formation_energy_with_spin_orbit_eV_per_atom": -0.8, "band_gap_with_spin_orbit_eV": 0.27, "dimensions_of_bonding": 3, "is_polar": false, "nearest_neighbours_Å": {"Tl–Se": 2.71, "Np–Se": 2.82}, "neighbours": {"Tl1": "6 Se (4 at 3.16 and 2 at 3.19 Å) [TlSe₆ octahedron, angles 79 to 100°]", "Tl2": "6 Se (2 at 2.71, 2 at 2.83 and 2 at 3.40 Å)", "Tl3": "6 Se at 3.02 to 3.48 Å [TlSe₆ octahedron, uneven bonds, angles 78 to 108°]", "Tl4": "6 Se at 3.16 to 3.30 Å [TlSe₆ octahedron, angles 76 to 106°]", "Np1 and Np2": "6 Se at 2.82 to 2.88 Å [NpSe₆ octahedron, angles 83 to 98°]", "Se1": "5 Tl (1 at 2.71 and 4 at 3.16 to 3.43 Å) and 1 Np at 2.87 Å", "Se2 and Se3": "2 Np at 2.82 to 2.86 Å (94 to 97° apart) and 4 Tl at 3.16 to 3.44 Å", "Se4": "5 Tl at 2.83 to 3.48 Å and 1 Np at 2.88 Å"}, "shortest_distances_of_other_pairs_Å": {"Tl–Tl": 3.95}, "lowest_mixture_of_other_formulas": [{"formula": "Tl4NpSe4", "space_group": "C2/m", "share_of_atoms": 0.675, "formation_energy_eV_per_atom": -0.881, "structure_is_from": "Alexandria"}, {"formula": "Np2Se5", "space_group": "P4_2/nmc", "share_of_atoms": 0.175, "formation_energy_eV_per_atom": -1.431, "structure_is_from": "the Materials Project"}, {"formula": "TlSe", "space_group": "I4/mcm", "share_of_atoms": 0.15, "formation_energy_eV_per_atom": -0.371, "structure_is_from": "the Materials Project"}], "energy_above_that_mixture_meV_per_atom": 42}, "notes_on_the_results": {"notes": ["The crystal's relaxation began in space group P2/c with 16 atoms in the primitive cell, and didn't keep that symmetry.", "Through their 6 Se, Tl1 and Tl2 each share edges with 8 Tl and 4 Np, and corners with 6 Tl (Tl–Se–Tl 161 to 172°). Through its 6 Se, Tl3 shares edges with 10 Tl and 2 Np, and corners with 2 Tl (Tl–Se–Tl 162 to 172°) and 4 Np. Through its 6 Se, Tl4 shares edges with 8 Tl and 4 Np, and corners with 4 Tl (Tl–Se–Tl 161 to 172°) and 2 Np. Through its 6 Se, each Np shares edges with 10 Tl and 2 Np, and corners with 6 Tl.", "Another structure of this formula, one from Alexandria in space group P2/c, lies 22 meV per atom above the crystal.", "The magnetic order is undecided, since an order that lay near or below parallel spins in rougher runs has no final run on this structure.", "The band gap is indirect, from a point near k = (0.86, 0, −0.43) to a point near k = (0.37, 0.04, 0.44). At their nearest, the two edges' k-points lie 0.27 Å⁻¹ apart. Both edges of the gap belong to the majority spin. The least direct gap within one spin lies at a point near k = (0.67, 0, −0.5). r²SCAN puts the filled 5f levels of neptunium too high and the empty ones too low, so the real gap may be much wider than r²SCAN's. Here k is in the reciprocal axes of the conventional cell.", "Spin–orbit coupling changes the gap by at most a third, and on average narrows the direct gaps by under a third of the least one, so the bands are taken not to be inverted by it. Its band edges weren't searched for again with spin–orbit coupling, so its gap with that may be too wide."]}, "run_times": {"relaxation_and_ground_state": ["The learned potential PET-OMat, first guess at the structure, which DFT may not use (16 atoms): 9 s on 4 vCPUs (Intel Xeon).", "r²SCAN+rVV10 single point, 23 runs (spin-polarised): from 51 s (16 atoms, 40 k-points, light settings) to 16 min (32 atoms, 24 k-points, light settings) on 16 vCPUs, summing to 79 min.", "r²SCAN+rVV10 single point (16 atoms, 40 k-points, light settings): 79 s on 4 vCPUs (Intel Xeon).", "r²SCAN+rVV10 single point (32 atoms, 120 k-points, spin-polarised): 3.5 h on 32 vCPUs (Intel Xeon).", "r²SCAN+rVV10 relaxation, 9 runs (spin-polarised): from 81 s (16 atoms, 90 k-points, 2 steps) to 68 min (32 atoms, 120 k-points, 5 steps) on 16 vCPUs, summing to 2.8 h.", "r²SCAN+rVV10 relaxation, 5 runs (spin-polarised): from 52 min (16 atoms, 90 k-points, 11 steps) to 3.7 h (32 atoms, 24 k-points, 27 steps) on 32 vCPUs (Intel Xeon), summing to 9.1 h.", "r²SCAN+rVV10 relaxation, with its SCF unconverged, 6 runs (spin-polarised): from 8.6 min (32 atoms, 48 k-points) to 39 min (32 atoms, 24 k-points, 6 steps) on 16 vCPUs, summing to 1.9 h.", "r²SCAN+rVV10 relaxation, unfinished (32 atoms, 48 k-points, spin-polarised): 5.0 h on 32 vCPUs (Intel Xeon).", "r²SCAN+rVV10 single point, with its SCF unconverged (32 atoms, 120 k-points, spin-polarised): 63 min on 16 vCPUs (Intel Xeon).", "r²SCAN+rVV10 single point with band energies, 4 runs (32 atoms, spin-polarised): from 8.2 min (18 k-points, bands at 19 k-points) to 27 min (120 k-points, bands at 76 k-points) on 16 vCPUs, summing to 67 min.", "r²SCAN+rVV10+SOC single point with band energies (32 atoms, 18 k-points, bands at 19 k-points): 70 min on 16 vCPUs (Intel Xeon).", "Together these used 716 vCPU-hours."]}}